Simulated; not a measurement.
{"formula": "C6H16Cl4N2O4Pd", "space_group": "P-1", "property": "relaxed structure and formation energy", "method": {"name": "r²SCAN+rVV10", "program": "dft", "known_error": "On molecular and organic crystals with hydrogen in our tests, none with a Hubbard U, it put 14 formation energies 0.1 eV per atom below their measured enthalpies, and made volumes 5% too small, on average. Its competing phases and elements may have used any of our builds. Put on one zero, their energies agreed within 0.13 meV per atom in nine of ten, but about one magnetic run in fifty ended in another state."}, "notes": ["The hull is built from a list of measured and predicted phases of these elements, in the same method. Most of those were relaxed by a learned potential and then loosely by DFT, which in a few left the potential's cell as it was.", "In our tests the cohesive energies of 22 transition metals missed by 0.4 eV per atom on average, and a compound carries its elements' errors in proportion.", "The formation energy leaves out zero-point energy, which matters with so much hydrogen, and in our tests those of compounds rich in N–H bonds lay 0.06 to 0.19 eV per atom below their measured enthalpies.", "The cohesive energy is relative to free atoms, and not to free molecules.", "An organic compound can lie far above the hull and still keep, since its bonds change only over high barriers.", "The groups are judged by their atoms' distances, and leave out bonds to metals.", "A label such as H1 counts that element's sites, in the structure's order.", "The formation energy is relative to N₂ molecules, H₂ molecules, fcc Pd (ferromagnetic in r²SCAN+rVV10, unlike the real metal; the moments lower that metal by about 10 meV per Pd atom), graphite, O₂ molecules and Cl₂ molecules.", "Our list of phases has no other structure of this formula, so none was compared.", "In a crystal of molecules, the gap in r²SCAN+rVV10 was typically 35 to 45% narrower than by G₀W₀ in our tests."], "structure": {"cell": {"a": 6.373, "b": 7.295, "c": 8.471, "alpha": 80.38, "beta": 84.49, "gamma": 68.14}, "sites": [["N", "2i", 0.3285, 0.2616, 0.1469], ["H", "2i", 0.1017, 0.847, 0.4534], ["H", "2i", 0.0858, 0.4791, 0.2695], ["H", "2i", 0.2129, 0.2658, 0.0683], ["H", "2i", 0.3169, 0.3779, 0.5205], ["H", "2i", 0.4169, 0.3485, 0.0921], ["H", "2i", 0.4452, 0.1171, 0.1677], ["H", "2i", 0.4601, 0.4556, 0.3479], ["H", "2i", 0.4666, 0.8023, 0.5798], ["Pd", "1a", 0, 0, 0], ["C", "2i", 0.1144, 0.1853, 0.3832], ["C", "2i", 0.2176, 0.3327, 0.2988], ["C", "2i", 0.3938, 0.3414, 0.404], ["O", "2i", 0.0508, 0.7388, 0.5164], ["O", "2i", 0.1935, 0.0096, 0.3613], ["Cl", "2i", 0.1911, 0.6842, 0.9298], ["Cl", "2i", 0.2264, 0.1301, 0.8212]], "relaxed_in": "r²SCAN+rVV10", "before_relaxation": {"source": "a measured one from the Crystallography Open Database", "space_group": "P-1", "cell": {"a": 6.463, "b": 7.42, "c": 8.891, "alpha": 77.82, "beta": 84.54, "gamma": 67.34}, "sites": [["N", "2i", 0.325, 0.2575, 0.1471], ["H", "2i", 0.053, 0.83, 0.456], ["H", "2i", 0.091, 0.4611, 0.2598], ["H", "2i", 0.2193, 0.2719, 0.0802], ["H", "2i", 0.313, 0.386, 0.48], ["H", "2i", 0.4094, 0.3286, 0.1022], ["H", "2i", 0.4146, 0.1269, 0.1726], ["H", "2i", 0.431, 0.455, 0.33], ["H", "2i", 0.492, 0.772, 0.596], ["Pd", "1a", 0, 0, 0], ["C", "2i", 0.1187, 0.1826, 0.3795], ["C", "2i", 0.213, 0.3317, 0.2885], ["C", "2i", 0.3817, 0.3522, 0.3845], ["O", "2i", 0.0413, 0.7408, 0.525], ["O", "2i", 0.193, 0.0099, 0.3638], ["Cl", "2i", 0.1937, 0.6926, 0.9343], ["Cl", "2i", 0.221, 0.136, 0.8331]]}}, "values": {"formation_energy_eV_per_atom": -0.609, "energy_above_hull_meV_per_atom": 107, "cohesive_energy_eV_per_atom": 4.07, "band_gap_eV": 2.13, "gap_is_direct": false, "least_direct_gap_eV": 2.16, "density_g_per_cm3": 1.98, "volume_Å3_per_atom": 10.91, "magnetic_order": "none", "covalent_groups_of_non_metals_per_formula_unit": {"C3H8NO2": 2}, "dimensions_of_bonding": 0, "is_polar": false, "nearest_neighbours_Å": {"H–O": 1.01, "N–H": 1.03, "H–C": 1.09, "C–O": 1.23, "H–Cl": 2.19, "Pd–Cl": 2.32}, "neighbours": {"N": "3 H (2 at 1.03 and 1 at 1.04 Å) and 1 C at 1.48 Å", "H1": "1 O at 1.01 Å, facing 1 O at 1.57 Å (O–H···O 177°)", "H2, H4, H7 and H8": "1 C at 1.09 Å", "H3 and H5": "1 N at 1.03 Å, facing 1 Cl at 2.41 to 2.44 Å (N–H···Cl 135 to 136°)", "H6": "1 N at 1.04 Å, facing 1 Cl at 2.19 Å (N–H···Cl 159°)", "Pd": "4 Cl at 2.32 Å [PdCl₄ square]", "C1": "2 O at 1.23 and 1.30 Å (126° apart) and 1 C at 1.51 Å", "C2": "1 H at 1.09 Å, 1 N at 1.48 Å and 2 C at 1.51 and 1.52 Å", "C3": "3 H at 1.09 Å and 1 C at 1.52 Å", "O1": "1 H at 1.01 Å and 1 C at 1.30 Å", "O2": "1 C at 1.23 Å", "Cl1": "1 Pd at 2.32 Å", "Cl2": "1 H at 2.19 Å (bonded to another atom) and 1 Pd at 2.32 Å"}, "lowest_mixture_of_other_formulas": [{"formula": "(H3O)Cl·2H2O", "space_group": "Cc", "share_of_atoms": 0.381, "formation_energy_eV_per_atom": -1.036, "structure_is_from": "the Materials Project"}, {"formula": "NH4Cl", "space_group": "P-43m", "share_of_atoms": 0.208, "formation_energy_eV_per_atom": -0.706, "structure_is_from": "the Materials Project"}, {"formula": "(NH4)2PdCl4", "space_group": "P422", "share_of_atoms": 0.195, "formation_energy_eV_per_atom": -0.715, "structure_is_from": "our own calculations"}, {"formula": "C", "share_of_atoms": 0.173}, {"formula": "CO2", "space_group": "Pa-3", "share_of_atoms": 0.026, "formation_energy_eV_per_atom": -1.384, "structure_is_from": "the Materials Project"}, {"formula": "Pd", "share_of_atoms": 0.017}], "energy_above_that_mixture_meV_per_atom": 107}, "measured": ["Measured at 296 K: a = 6.463 Å, b = 7.420 Å, c = 8.891 Å, α = 77.82°, β = 84.54° and γ = 67.34° (Laligant et al., European Journal of Solid State and Inorganic Chemistry 31, 325, 1994; COD 4030645). The relaxed volume is 6.3% smaller. In the measured cell, the relaxed fractional coordinates put every atom but H within 0.19 Å of its measured place, and every H within 0.38 Å. A measured place of H is often rough, above all where it was found with X-rays, which hardly see H and put it too near the atom that it is bonded to.", "Measured: volume 11.65 Å³/atom (296 K, diffraction)."], "notes_on_the_results": {"notes": ["DFT reaches this structure both by itself and after a learned potential has taken the relaxation's first steps. No distortion of lower symmetry was looked for, except any that an order of spins or orbitals brings, so the crystal may be unstable against one.", "Its volume ends 6% smaller than in the measured structure from which it began. The calculation leaves out thermal and zero-point expansion.", "The strongest bonds, judged by their lengths, form separate C₃H₈O₂N and PdCl₄ groups, and the shortest contact between those is H–O at 1.57 Å. That joins two of one kind of part, and not parts of different kinds. Between atoms other than H it is O–O at 2.59 Å.", "The relaxed crystal is itself among the listed phases, and the Materials Project or the COD lists a sample in its space group.", "No moments survive from a start with parallel spins.", "The band gap is indirect, from the zone-boundary point k = (0.5, 0, 0) to the zone-boundary point k = (0, 0.5, 0.5). The least direct gap lies at the zone-boundary point k = (0.5, 0.5, 0). Here k is in the reciprocal axes of the conventional cell."]}, "run_times": {"relaxation_and_ground_state": ["The learned potential PET-MAD, first guess at the structure, which DFT may not use (33 atoms): 29 s on 4 vCPUs (AMD EPYC).", "r²SCAN+rVV10 single point, 2 runs (33 atoms, 24 k-points, spin-polarised): 9 s each on 16 vCPUs (AMD EPYC).", "r²SCAN+rVV10 relaxation, 5 runs (33 atoms): from 15 s (120 k-points, 2 steps) to 41 s (24 k-points, 16 steps) on 16 vCPUs, summing to 1.8 min.", "r²SCAN+rVV10 single point with band energies, 2 runs (33 atoms, 36 k-points): 14 s (bands at 111 k-points) and 15 s (bands at 81 k-points) on 16 vCPUs (AMD EPYC).", "Together these used 44 vCPU-minutes."]}}